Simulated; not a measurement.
{"formula": "AlCl3", "space_group": "C2/m", "property": "relaxed structure and ground state", "method": {"name": "PBE0", "program": "dft", "in_general": "The crystal is relaxed with density functional theory in a plane-wave PAW code, using PBE0, a hybrid functional with a quarter of exact exchange, with spin. DFT starts from a learned potential's guess (PET-MAD or PET-OMat) where that lies near the starting structure, and from the starting structure too where the guess goes far. A few collinear magnetic orders are tried wherever a moment survives, and the relaxation keeps the starting symmetry unless such an order lowers it. All this is at 0 K, for perfectly ordered crystals, without zero-point energy, spin–orbit coupling, a Hubbard U or long-range dispersion forces. Here r²SCAN relaxes each crystal first and searches its magnetic orders. PBE0 then relaxes it again on a coarser k-mesh, and its energy is corrected to the usual mesh by the change that r²SCAN shows between the two. In HSE06, where we tested it, that leaves an error of about 2 meV per atom in an insulator, and up to 20 in a metal. Where both functionals give a crystal no moments and a gap of over 0.15 eV, and r²SCAN shows that the coarser mesh displaces its structure, that is corrected in the same way."}, "structure": {"cell": {"a": 5.973, "b": 10.345, "c": 6.995, "beta": 105.7}, "sites": [["Al", "4g", 0, 0.1666, 0], ["Cl", "4i", 0.1998, 0, 0.1967], ["Cl", "8j", 0.2565, 0.1812, 0.8034]], "relaxed_in": "PBE0", "starting_structure": "a measured one from the Crystallography Open Database", "before_relaxation": {"space_group": "C2/m", "cell": {"a": 5.914, "b": 10.234, "c": 6.148, "beta": 108.25}, "sites": [["Al", "4g", 0, 0.1662, 0], ["Cl", "4i", 0.2147, 0, 0.2263], ["Cl", "8j", 0.2482, 0.1787, 0.7752]]}}, "values": {"volume_Å3_per_atom": 26.0, "density_g_per_cm3": 2.13, "formation_energy_eV_per_atom": -1.669, "band_gap_eV": 7.68, "least_direct_gap_eV": 7.76, "magnetic_order": "none"}, "measured": ["Measured at an unlisted temperature: a = 5.914 Å, b = 10.234 Å, c = 6.148 Å and β = 108.25° (Zhurnal Neorganicheskoi Khimii 37, 266, 1992; COD 1535669). The relaxed volume is 17.8% larger. In the measured cell, the relaxed fractional coordinates put every atom within 0.18 Å of its measured place."], "notes_on_the_results": {"notes": ["Relaxed AlCl₃: space group C2/m, 8 atoms in the primitive cell, 26.00 Å³ per atom, 2.13 g/cm³", "Neighbours: Al has 6 Cl at 2.32 Å [AlCl₆ octahedron, angles 84 to 95°]. Cl1 has 2 Al at 2.32 Å (96° apart). Cl2 has 2 Al at 2.32 Å (96° apart). The shortest Al–Al distance is 3.45 Å.", "The strongest bonds, judged by their lengths, form layers, and the shortest contact between those is Cl–Cl at 4.46 Å.", "Formation energy: −1.669 eV per atom, from fcc Al (space group Fm-3m) and Cl₂ molecules.", "Magnetism: no moments.", "r²SCAN had relaxed the crystal to 23.37 Å³ per atom.", "Band gap (PBE0): 7.68 eV, indirect, from the zone-boundary point k = (0, 1, 0) to Γ. The least direct gap is 7.76 eV, at Γ. On this structure r²SCAN's gap is 6.22 eV, from the zone-boundary point k = (0, 1, 0) to the zone-boundary point k = (0.5, 0.5, −0.5), and its least direct gap is 6.23 eV. Here k is in the reciprocal axes of the conventional cell."]}, "run_times": {"this_calculation": ["r²SCAN single point, 3 runs (8 atoms): from 2 s (18 k-points) to 6 s (192 k-points) on 4 vCPUs (AMD EPYC), summing to 13 s.", "r²SCAN relaxation (8 atoms, 60 k-points, 8 steps): 8 s on 4 vCPUs (AMD EPYC).", "r²SCAN relaxation (8 atoms, 192 k-points, 2 steps): 7 s on 16 vCPUs (AMD EPYC).", "PBE0 relaxation, 2 runs (8 atoms): 9 s (18 k-points, 2 steps) and 16 s (3×3×3 k-mesh, 8 steps) on 16 vCPUs.", "r²SCAN single point with band energies, 3 runs (8 atoms, 48 k-points): from 3 s (bands at 27 k-points) to 7 s (bands at 97 k-points) on 4 vCPUs (AMD EPYC), summing to 13 s.", "PBE0 single point with band energies (8 atoms, 30 k-points, bands at 5 k-points): 23 s on 16 vCPUs (Intel Xeon).", "Together these used 17 vCPU-minutes."]}}